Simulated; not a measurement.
{"formula": "NiNb2O6", "space_group": "Pbcn", "property": "relaxed structure and ground state", "method": {"name": "optB88-vdW", "program": "VASP 6.6.1", "in_general": "The crystal is relaxed with density functional theory in VASP, a plane-wave PAW code, using optB88-vdW, a nonlocal van der Waals functional, with spin. DFT starts from a learned potential's guess (PET-MAD or PET-OMat) where that lies near the starting structure, and from the starting structure too where the guess goes far. A few collinear magnetic orders are tried wherever a moment survives, and the relaxation keeps the starting symmetry unless such an order lowers it. All this is at 0 K, for perfectly ordered crystals, without zero-point energy, spin–orbit coupling or a Hubbard U. VASP gives the energies, forces and stresses, and our own optimiser moves the atoms and the cell, with the stress corrected for the finite cutoff.", "caveats": ["This functional's exchange is a GGA's, which makes a magnetic insulator's gap far too narrow, or closes it. In our test rev-vdW-DF2 gave NiCl₂ 1.0 eV, where HSE06 gave 4.2."]}, "notes": ["This functional's exchange is a GGA's, which makes a magnetic insulator's gap far too narrow, or closes it. In our test rev-vdW-DF2 gave NiCl₂ 1.0 eV, where HSE06 gave 4.2."], "caution": "Some of these results are doubtful; see the notes after them.", "structure": {"cell": {"a": 14.039, "b": 5.714, "c": 5.047}, "sites": [["Ni", "4c", 0, 0.1513, 0.25], ["Nb", "8d", 0.1584, 0.3191, 0.7438], ["O", "8d", 0.0779, 0.1151, 0.9128], ["O", "8d", 0.093, 0.3912, 0.4184], ["O", "8d", 0.2441, 0.3777, 0.0743]], "relaxed_in": "optB88-vdW", "starting_structure": "a measured one from the Crystallography Open Database", "before_relaxation": {"space_group": "Pbcn", "cell": {"a": 14.032, "b": 5.687, "c": 5.033}, "sites": [["Ni", "4c", 0, 0.1554, 0.25], ["Nb", "8d", 0.1591, 0.319, 0.745], ["O", "8d", 0.079, 0.117, 0.912], ["O", "8d", 0.094, 0.391, 0.425], ["O", "8d", 0.243, 0.378, 0.078]]}}, "values": {"volume_Å3_per_atom": 11.25, "density_g_per_cm3": 5.59, "formation_energy_eV_per_atom": -2.491, "band_gap_eV": 1.33, "least_direct_gap_eV": 1.38, "magnetic_order": "antiferromagnetic", "net_spin_moment_μB_per_formula_unit": 0.0, "largest_atomic_spin_moment_μB": 1.52}, "measured": ["Measured at an unlisted temperature: a = 14.032 Å, b = 5.687 Å and c = 5.033 Å (Wichmann and Müller-Buschbaum, Zeitschrift für anorganische und allgemeine Chemie, 1983; COD 2002316). The relaxed volume is 0.8% larger. In the measured cell, the relaxed fractional coordinates put every atom within 0.04 Å of its measured place."], "notes_on_the_results": {"notes": ["Relaxed NiNb₂O₆: space group Pbcn, 36 atoms in the primitive cell, 11.25 Å³ per atom, 5.59 g/cm³", "Neighbours: Ni has 6 O (2 at 2.03, 2 at 2.05 and 2 at 2.08 Å) [NiO₆ octahedron, angles 83 to 97°]. Nb has 6 O at 1.83 to 2.28 Å [NbO₆ octahedron, uneven bonds, angles 77 to 106°]. O1 has 1 Nb at 1.83 Å and 2 Ni at 2.03 and 2.05 Å. O2 has 2 Nb at 1.93 and 2.09 Å and 1 Ni at 2.08 Å. O3 has 3 Nb (1 at 1.97, 1 at 2.08 and 1 at 2.28 Å). The shortest Ni–Ni distance is 3.06 Å, Nb–Nb 3.26 Å and Ni–Nb 3.48 Å.", "Formation energy: −2.491 eV per atom, from ferromagnetic fcc Ni (space group Fm-3m), bcc Nb (space group Im-3m) and O₂ molecules.", "Magnetism: undecided, since the lowest states are too close to rank with confidence. One has a net moment of 2.0 μB per formula unit, and the results here are for another, which is antiferromagnetic, with no net moment. Spins are parallel out to 5.71 Å, and opposed in all of the Ni–Ni pairs at 7.54 Å and in all at 7.58 Å. The spins form alternating (100) layers, 7.0 Å apart. The moments within atomic spheres, whose radii are about 0.4 of each atom's shortest bond and so grow with it, are Ni ±1.52, O1 ±0.09, O2 ±0.04 μB.", "No state is clearly lower than this one, of those found from 12 collinear starts. On the structure relaxed from parallel spins, rougher runs with fewer k-points give the states these energies in meV per Ni, by the share of Ni–Ni pairs that are opposed: none at 3.06 Å, all at 4.72 Å, none at 5.05 Å and half at 7.54 Å, −2.3; none at 3.06 Å, none at 4.72 Å, none at 5.05 Å and half at 7.54 Å, −0.6; parallel, 0; this order (none at 3.06 Å, none at 4.72 Å, none at 5.05 Å and all at 7.54 Å), +0.2; all at 3.06 Å, all at 4.72 Å, none at 5.05 Å and half at 7.54 Å, +2.5. With the full k-points, and relaxed only where that promised a gain, this state lies 0.3 meV per Ni below parallel spins. Relaxing this order promised next to no gain, so its structure is the one to which the parallel start relaxed. The gap depends on the order: in optB88-vdW and on the same k-points, the other state, with a net moment of 2.0 μB per formula unit, has a gap that is 0.06 eV narrower. The list leaves out further states, from +1.1 up.", "Band gap (optB88-vdW): 1.33 eV, indirect, from a point near k = (0.15, 0, 0.31) to Γ. The least direct gap is 1.38 eV, at a point near k = (0.25, 0.03, 0.25). Here k is in the reciprocal axes of the conventional cell."]}, "run_times": {"this_calculation": ["The learned potential PET-OMat, first guess at the structure, which DFT may not use (36 atoms): 10 s on 4 vCPUs (AMD EPYC).", "VASP, optB88-vdW single point, 22 runs: from 2.0 min (36 atoms, 12 k-points, spin-polarised, light settings) to 2.3 h (72 atoms, 32 k-points, spin-polarised) on 32 vCPUs, summing to 6.7 h.", "The learned potential PET-OMat, finite-difference Hessian to precondition DFT's relaxation (36 atoms): 14 s on 4 vCPUs (AMD EPYC).", "VASP, optB88-vdW relaxation (36 atoms, 12 k-points, spin-polarised, 4 steps): 13 min on 32 vCPUs (AMD EPYC).", "VASP, optB88-vdW single point with band energies (36 atoms, 72 k-points, bands at 114 k-points, spin-polarised): 97 min on 32 vCPUs (AMD EPYC).", "Together these used 273 vCPU-hours."]}}